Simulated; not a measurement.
{"material": "amorphous SiO₂/largely crystalline HfO₂ with an oxide layer of 75% Ti and 25% Pm", "family": "dipole layers between amorphous silica and largely crystalline hafnia", "design": {"dopant": "Ti", "codopant": "Pm", "share": 25}, "added_cations_1e14_per_cm2": {"Pm": 1.81, "Ti": 5.44}, "method": "Learned potentials made this structure. NEP89 quenched the two films, and PET-MAD relaxed them, and then, with every mass set to 25 u, melted the middle of the stack at 5000 K, held it at 3200 K for 4.5 ps, cooled it to 1400 K in 9 ps and then to 100 K, and relaxed it. r²SCAN in our DFT code at 500 eV (PAW, Γ point, dipole correction) then relaxed it for up to 12 steps, towards 0.12 eV/Å. Atoms tagged 0 stayed where the potentials put them, and those tagged 2 moved as one body. The undoped stacks' and crystalline oxides' values were calculated beforehand in our DFT code, with the same PAW files. A threshold shift is the vacuum step of a blank, which is the same stack with a layer of HfO₂, less this stack's. The learned potential is poor for open 4f shells, so it melted La in place of Pm, and only the DFT relaxation tells the two apart. There Pm is trivalent, with its 4f electrons held in the core, so their levels are left out of the gap.", "check_against_measurements": "This method missed its check: for six elements, differences between mean shifts were 0.32 V off, where 0.25 was allowed and predicting no change gives 0.44. That supports a large change's direction, and not its size. The other quantities are unchecked. No measured shift was compared for Pm. Measured with Ti alone, in other stacks: about +0.25 V for 1 nm of its oxide (Maeng et al., Applied Physics Letters 96, 082905, 2010).", "limits": "There is no silicon channel, gate metal or fixed charge, and the layer was put at the interface by hand. The potentials have no explicit long-range electrostatics. PET-MAD's energies favour large dipoles more than r²SCAN's do, so it probably exaggerates differences between layers. The slab's free faces can set its gap. The melt's height is fixed by an assumed volume for each oxide, which the added thickness mostly repeats.", "note": "This is one small glass. Its step scatters from glass to glass by 0.6 to 1.2 V, depending on the layer, so only the mean of many is a prediction. A state's shares are as our DFT code divides it among the atoms, and another division would give other shares.", "caution": "Some of these results are doubtful; see the notes after them.", "zero_of_the_shifts": "The blank only adds HfO₂ to HfO₂, which should shift nothing, yet its vacuum step lies 0.26 ± 0.05 V from that of the stack with no layer, for an unknown cause. So the zero of these shifts is unsure by about that much, and those from the blank were mostly more negative than the measured ones. This layer's mean shift is negative from the blank and positive from the stack with no layer, so the calculation doesn't show which way it moves a threshold.", "threshold_shift_of_all_cells_V": {"mean": -0.133, "standard_error": 0.073, "cells": 127, "mean_from_the_stack_with_no_layer": 0.135}, "r2SCAN": {"vacuum_step_hafnia_less_silica_eV": -1.976, "slab_gap_eV": 3.284, "highest_filled_state_shares": {"O": 0.95, "Si": 0.02, "Hf": 0.01, "Ti": 0.01, "Pm": 0.01}, "lowest_empty_state_shares": {"O": 0.21, "Si": 0.0, "Hf": 0.06, "Ti": 0.73, "Pm": 0.0}, "threshold_shift_V": 0.611, "largest_force_left_eV_per_angstrom": 0.108, "dopants": {"Pm": {"effective_coordination_number": 6.23, "oxygen_bond_angstrom": 2.439, "share_of_its_oxygens_on_Si": 0.33, "share_of_its_oxygens_on_Hf": 0.5}, "Ti": {"effective_coordination_number": 4.6, "oxygen_bond_angstrom": 1.888, "share_of_its_oxygens_on_Si": 0.3, "share_of_its_oxygens_on_Hf": 0.57}}, "Si_O_Si_bridges": 44, "oxygens_on_one_Si": 9, "O_O_bonds": 0}, "structure_from_the_learned_potentials": {"cell_angstrom": [10.5, 10.5, 29.0], "elements": "O O O O O Si Si O Si Si Si Si O O O O O O Si O O O Si O Si Si O Si Si O O O O O O Si O O O O Si O O O O Si Si Si O O O Si Si Si O O O O O O O Si O O O Si O O Si Si O O Hf O O O Hf Hf O O O O Hf O O Hf O O Hf O Hf O O O Hf O O O O O Hf Hf O O O O O O O Hf O O O O O O O Hf Hf Hf Hf O O O O O Hf O O Hf Hf O O Hf Hf O O Hf Hf O Hf Hf O O O O Ti Ti O O O O O O O O Ti Ti O O Pm O Ti O O Pm Ti", "tags": "00011101110100101100001110110011101000110001010010101100001001111000111112211211212111211122221112222112222221121112112221112222221211211211122111111111111111111111111", "positions_angstrom": [[0.65, 7.372, 8.707], [7.923, 1.244, 8.936], [8.606, 9.774, 5.922], [1.859, 2.77, 12.927], [0.743, 9.28, 10.48], [7.911, 6.676, 10.102], [7.054, 9.508, 6.365], [6.618, 6.972, 11.037], [8.055, 2.839, 9.268], [6.227, 6.24, 12.423], [3.577, 5.791, 7.298], [2.156, 7.801, 15.065], [9.646, 9.429, 8.23], [1.666, 3.479, 5.37], [9.005, 7.857, 10.201], [0.365, 2.667, 7.469], [0.419, 4.818, 11.964], [2.757, 6.241, 11.167], [6.63, 6.561, 7.1], [2.725, 1.775, 6.992], [2.504, 6.864, 6.698], [7.392, 6.573, 8.545], [2.805, 2.444, 11.633], [2.56, 0.892, 11.219], [5.73, 3.531, 11.221], [6.426, 0.661, 8.673], [5.869, 0.426, 10.244], [9.512, 4.172, 11.445], [10.016, 9.482, 6.662], [9.395, 3.806, 5.598], [9.352, 3.178, 10.171], [8.606, 5.421, 10.909], [5.905, 0.175, 13.263], [0.58, 0.2, 6.479], [6.288, 4.601, 12.403], [1.262, 1.297, 7.482], [8.175, 3.65, 7.911], [7.003, 2.709, 5.671], [6.654, 3.375, 9.868], [4.754, 4.679, 10.452], [0.353, 3.848, 6.322], [1.536, 0.612, 8.91], [5.041, 6.431, 7.389], [6.664, 2.26, 11.996], [3.737, 4.37, 6.552], [3.16, 6.505, 12.704], [5.783, 1.675, 5.981], [3.136, 2.977, 5.987], [9.263, 3.13, 12.727], [4.432, 2.27, 5.254], [2.625, 7.794, 13.504], [7.929, 3.869, 6.324], [3.204, 4.978, 10.216], [1.21, 0.34, 10.466], [6.676, 9.743, 7.938], [6.801, 7.912, 6.196], [5.627, 1.62, 7.615], [6.175, 0.134, 5.539], [2.57, 5.217, 13.526], [0.434, 5.36, 6.939], [0.163, 8.031, 6.245], [10.261, 8.508, 9.433], [0.014, 1.158, 11.15], [7.205, 6.746, 13.621], [0.854, 6.855, 15.138], [0.928, 6.899, 7.152], [2.892, 5.455, 8.729], [7.207, 5.324, 6.214], [6.487, 0.633, 11.81], [1.285, 4.258, 13.243], [2.418, 3.562, 10.499], [0.367, 4.223, 14.59], [10.22, 2.385, 17.997], [1.365, 0.109, 21.734], [10.109, 8.214, 23.744], [6.561, 6.471, 20.1], [3.86, 4.906, 16.434], [3.112, 1.526, 22.217], [7.825, 4.137, 14.897], [10.136, 1.23, 20.02], [6.613, 0.156, 23.688], [2.092, 4.116, 17.773], [10.11, 6.774, 22.22], [9.968, 9.275, 19.512], [4.822, 9.029, 18.016], [8.509, 5.326, 19.666], [4.86, 7.889, 21.93], [6.562, 9.257, 19.912], [1.328, 10.379, 19.602], [4.845, 6.405, 18.132], [4.861, 9.362, 23.318], [8.372, 5.36, 21.734], [3.111, 0.156, 23.69], [8.358, 7.886, 21.932], [8.3, 0.015, 19.58], [1.558, 1.46, 18.262], [8.046, 0.077, 11.835], [6.607, 8.215, 23.746], [4.861, 2.64, 21.926], [6.613, 5.405, 23.689], [4.861, 4.112, 23.317], [1.323, 5.202, 19.507], [8.362, 6.806, 18.352], [10.114, 5.405, 23.694], [3.111, 5.407, 23.692], [3.112, 8.216, 23.744], [8.372, 0.109, 21.734], [1.364, 5.359, 21.734], [10.113, 0.154, 23.692], [6.554, 7.865, 18.376], [2.922, 6.543, 19.834], [8.362, 2.638, 21.932], [3.179, 3.92, 19.998], [7.975, 9.351, 17.872], [10.091, 3.987, 19.345], [1.361, 7.887, 21.933], [6.534, 1.305, 19.973], [3.175, 7.89, 18.265], [3.11, 6.777, 22.219], [6.609, 6.776, 22.22], [1.362, 9.362, 23.319], [4.367, 2.727, 11.982], [6.409, 1.567, 16.268], [0.594, 6.3, 17.772], [4.866, 0.113, 21.733], [10.113, 2.965, 23.741], [8.362, 9.36, 23.319], [6.61, 2.966, 23.743], [1.364, 2.637, 21.93], [1.364, 4.111, 23.319], [9.888, 8.161, 17.803], [3.114, 2.965, 23.743], [8.367, 1.583, 18.171], [5.005, 5.073, 19.614], [6.61, 1.528, 22.218], [1.389, 8.879, 18.037], [10.42, 0.053, 13.593], [8.365, 4.111, 23.318], [4.797, 10.37, 19.658], [3.081, 1.277, 20.162], [6.378, 2.321, 18.123], [10.113, 1.524, 22.217], [4.862, 5.362, 21.732], [10.491, 1.524, 16.079], [3.129, 7.065, 16.222], [6.683, 7.723, 16.239], [9.212, 3.074, 14.872], [9.34, 1.111, 12.535], [1.948, 9.372, 15.408], [8.985, 6.368, 15.949], [9.713, 9.256, 16.061], [3.758, 3.388, 15.334], [8.388, 1.485, 14.369], [5.653, 5.21, 15.635], [10.207, 6.423, 20.174], [4.587, 1.339, 18.256], [0.404, 10.398, 15.303], [0.012, 5.534, 16.121], [6.864, 4.069, 19.216], [4.708, 3.751, 17.966], [7.278, 10.08, 15.374], [4.744, 6.636, 12.866], [3.125, 2.596, 18.69], [3.086, 9.259, 19.854], [9.639, 3.852, 16.715], [5.765, 2.832, 14.318], [7.184, 6.198, 15.343]]}, "structure_after_r2SCAN": {"cell_angstrom": [10.5, 10.5, 29.0], "elements": "O O O O O Si Si O Si Si Si Si O O O O O O Si O O O Si O Si Si O Si Si O O O O O O Si O O O O Si O O O O Si Si Si O O O Si Si Si O O O O O O O Si O O O Si O O Si Si O O Hf O O O Hf Hf O O O O Hf O O Hf O O Hf O Hf O O O Hf O O O O O Hf Hf O O O O O O O Hf O O O O O O O Hf Hf Hf Hf O O O O O Hf O O Hf Hf O O Hf Hf O O Hf Hf O Hf Hf O O O O Ti Ti O O O O O O O O Ti Ti O O Pm O Ti O O Pm Ti", "tags": "00011101110100101100001110110011101000110001010010101100001001111000111112211211212111211122221112222112222221121112112221112222221211211211122111111111111111111111111", "positions_angstrom": [[0.65, 7.372, 8.707], [7.923, 1.244, 8.936], [8.606, 9.774, 5.922], [1.704, 2.815, 12.894], [0.697, 9.267, 10.486], [7.841, 6.711, 10.1], [7.054, 9.508, 6.365], [6.485, 6.989, 10.955], [8.027, 2.844, 9.254], [6.055, 6.239, 12.319], [3.577, 5.791, 7.298], [1.756, 7.849, 14.841], [9.646, 9.429, 8.23], [1.666, 3.479, 5.37], [8.966, 7.861, 10.208], [0.365, 2.667, 7.469], [0.309, 4.864, 11.95], [2.604, 6.108, 11.155], [6.63, 6.561, 7.1], [2.725, 1.775, 6.992], [2.504, 6.864, 6.698], [7.392, 6.573, 8.545], [2.67, 2.434, 11.635], [2.412, 0.875, 11.285], [5.63, 3.491, 11.184], [6.426, 0.661, 8.673], [5.76, 0.435, 10.184], [9.416, 4.224, 11.411], [10.016, 9.482, 6.662], [9.395, 3.806, 5.598], [9.321, 3.243, 10.136], [8.476, 5.451, 10.934], [5.713, 0.047, 13.15], [0.58, 0.2, 6.479], [6.136, 4.6, 12.346], [1.262, 1.297, 7.482], [8.175, 3.65, 7.911], [7.003, 2.709, 5.671], [6.628, 3.341, 9.884], [4.659, 4.589, 10.383], [0.353, 3.848, 6.322], [1.536, 0.612, 8.91], [5.041, 6.431, 7.389], [6.492, 2.209, 11.999], [3.737, 4.37, 6.552], [2.988, 6.51, 12.654], [5.783, 1.675, 5.981], [3.136, 2.977, 5.987], [9.1, 3.16, 12.655], [4.432, 2.27, 5.254], [2.364, 7.82, 13.33], [7.929, 3.869, 6.324], [3.108, 4.895, 10.185], [1.115, 0.335, 10.442], [6.676, 9.743, 7.938], [6.801, 7.912, 6.196], [5.627, 1.62, 7.615], [6.175, 0.134, 5.539], [2.415, 5.268, 13.604], [0.434, 5.36, 6.939], [0.163, 8.031, 6.245], [10.232, 8.491, 9.43], [-0.148, 1.15, 11.014], [7.028, 6.754, 13.511], [0.431, 6.933, 14.885], [0.928, 6.899, 7.152], [2.892, 5.455, 8.729], [7.207, 5.324, 6.214], [6.328, 0.583, 11.754], [1.136, 4.29, 13.238], [2.304, 3.49, 10.439], [0.153, 4.236, 14.528], [9.728, 2.415, 17.805], [0.839, 0.105, 21.457], [9.583, 8.21, 23.467], [6.038, 6.479, 19.832], [3.452, 4.874, 16.111], [2.586, 1.522, 21.941], [7.525, 4.126, 14.774], [9.628, 1.241, 19.765], [6.088, 0.152, 23.412], [1.652, 4.196, 17.473], [9.584, 6.77, 21.944], [9.442, 9.301, 19.221], [4.288, 9.03, 17.771], [8.012, 5.344, 19.402], [4.335, 7.885, 21.654], [6.055, 9.277, 19.635], [0.815, 10.384, 19.332], [4.347, 6.421, 17.858], [4.336, 9.358, 23.042], [7.846, 5.356, 21.458], [2.585, 0.152, 23.413], [7.832, 7.882, 21.656], [7.785, 0.03, 19.3], [1.061, 1.493, 18.021], [7.887, 0.047, 11.729], [6.082, 8.211, 23.47], [4.335, 2.636, 21.65], [6.087, 5.401, 23.413], [4.336, 4.108, 23.041], [0.842, 5.218, 19.253], [7.858, 6.864, 18.141], [9.588, 5.401, 23.417], [2.586, 5.403, 23.415], [2.586, 8.212, 23.468], [7.847, 0.105, 21.458], [0.838, 5.355, 21.458], [9.588, 0.15, 23.415], [6.035, 7.889, 18.109], [2.458, 6.541, 19.6], [7.836, 2.633, 21.655], [2.655, 3.912, 19.737], [7.464, 9.393, 17.579], [9.622, 4.011, 19.13], [0.835, 7.883, 21.657], [6.011, 1.32, 19.7], [2.644, 7.888, 18.007], [2.584, 6.772, 21.942], [6.083, 6.772, 21.944], [0.836, 9.358, 23.043], [4.227, 2.738, 11.998], [5.999, 1.566, 16.036], [0.219, 6.392, 17.567], [4.34, 0.109, 21.457], [9.588, 2.961, 23.465], [7.836, 9.356, 23.043], [6.084, 2.962, 23.466], [0.838, 2.633, 21.653], [0.838, 4.107, 23.042], [9.377, 8.198, 17.493], [2.588, 2.961, 23.467], [7.881, 1.625, 17.931], [4.49, 5.107, 19.336], [6.085, 1.523, 21.942], [0.868, 8.943, 17.752], [10.249, 0.118, 13.414], [7.839, 4.107, 23.042], [4.268, 10.379, 19.378], [2.58, 1.273, 19.886], [5.872, 2.342, 17.872], [9.587, 1.52, 21.941], [4.337, 5.358, 21.456], [10.09, 1.637, 15.876], [2.694, 7.097, 15.991], [6.253, 7.748, 15.992], [8.934, 3.07, 14.718], [9.143, 1.146, 12.377], [1.563, 9.416, 15.21], [8.642, 6.491, 15.846], [9.248, 9.368, 15.783], [3.499, 3.28, 15.144], [8.104, 1.473, 14.204], [5.311, 5.181, 15.435], [9.707, 6.436, 19.906], [4.077, 1.349, 17.972], [0.044, 10.473, 15.148], [-0.331, 5.591, 15.947], [6.39, 4.102, 18.91], [4.227, 3.764, 17.732], [6.914, 10.136, 15.168], [4.572, 6.658, 12.773], [2.633, 2.615, 18.414], [2.557, 9.259, 19.59], [9.268, 3.946, 16.552], [5.54, 2.894, 14.198], [6.855, 6.212, 15.212]]}, "notes_on_the_results": {"known_limit": "Where our DFT code holds a lanthanide's 4f shell in the core, it uses pslibrary's PAW files with an added f projector. That projector was set by agreement with VASP, so a repeat in VASP isn't wholly independent. "}, "run_times": ["melt and quench of 2 cells with the learned potential PET-MAD, 64 runs (167 atoms): 2,032 to 8,424 s each on 4 vCPUs (AMD EPYC, Intel Xeon).", "r²SCAN relaxation in our DFT code, 128 runs (167 atoms): 123 to 1,285 s each on 16 vCPUs (AMD EPYC, Intel Xeon).", "HSE06 single point in our DFT code, 4 runs (167 atoms): 502 to 1,219 s each on 16 vCPUs (AMD EPYC, Intel Xeon)."]}